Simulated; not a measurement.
{"formula": "NaCoF3", "space_group": "Pnma", "property": "band gap", "method": {"name": "HSE06, without phonons or spin–orbit coupling", "program": "dft", "known_error": "In our tests on 44 magnetic insulators of 3d metals, HSE06 missed the measured gap, mostly an edge of absorption, by 0.7 eV on average, and was usually too wide."}, "notes": ["Excitations within a partly filled d shell can absorb light far below this gap.", "Coordinates of k are in the reciprocal axes of the conventional cell.", "The remaining notes are on the crystal's structure and ground state.", "r²SCAN+U can choose the wrong magnetic order, or give one to a crystal that really has none."], "values": {"band_gap_eV": 5.08, "gap_type": "indirect", "valence_top_at": "Γ", "conduction_bottom_at": "zone-boundary point k = (0, 0.5, 0.5)", "least_direct_gap_eV": 5.11, "least_direct_gap_at": "Γ", "sizes_of_the_largest_moments_within_atomic_spheres_μB": {"Co": 2.65}}, "measured": ["Measured: ordered moment 2.89 μB (for Co, at 4 K, by neutron diffraction, on a powder).", "Measured: ordered moment 3.4 μB (for Co, 4.2 K)."], "structure": {"cell": {"a": 5.612, "b": 7.722, "c": 5.406}, "sites": [["Na", "4c", 0.0615, 0.25, 0.4858], ["Co", "4a", 0, 0, 0], ["F", "4c", 0.4549, 0.25, 0.6135], ["F", "8d", 0.1971, 0.5568, 0.6931]], "relaxed_in": "r²SCAN+U (U = 2.3 eV on Co)", "starting_structure": "a measured one from the Crystallography Open Database"}, "ground_state": {"method": "r²SCAN+U", "program": "dft", "energy_above_hull_meV_per_atom": 0, "band_gap_eV": 3.82, "magnetic_order": "antiferromagnetic"}, "run_times": {"this_property": ["HSE06 single point with band energies (20 atoms, 24 k-points, bands at 8 k-points, spin-polarised): 85 s on 16 vCPUs (AMD EPYC)."]}}